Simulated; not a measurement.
{"formula": "Tb(SO4)F·H2O", "space_group": "P2_1/c", "property": "Bader charges", "method": {"name": "r²SCAN, with Bader's analysis of the density", "program": "our DFT code", "known_error": "In our tests on ten compounds of lanthanides with 4f in the core, our DFT code's charge on the lanthanide was 0.03 to 0.08 e higher than VASP's, and no other element's differed by more."}, "notes": ["Sites are numbered by element in the order of the structure's list, and are given only where an element's atoms differ by 0.05 e or more.", "A Bader charge is not an oxidation state: in a salt it's usually smaller, and in an alloy it also counts how the atoms share the space.", "Our own script averages the atoms' charges, and gives any maximum of the density on a bond between two like atoms of a non-metal or metalloid to those atoms.", "The remaining notes are on the crystal's structure and ground state.", "Tb is calculated as trivalent, with its 4f electrons held in the core, so their moment and levels are left out. Its PAW file is pslibrary's, regenerated with an added f projector that was set by agreement with VASP.", "Tb's filled 4f level can really lie above the anions' bands, and narrow the gap greatly.", "The gap in r²SCAN is usually too narrow, unless a real 4f level lies inside it."], "structure": {"cell": {"a": 4.979, "b": 7.321, "c": 12.084, "beta": 107.31}, "sites": [["Tb", "4e", 0.0277, 0.2091, 0.3117], ["H", "4e", 0.2447, 0.4953, 0.5965], ["H", "4e", 0.3412, 0.6703, 0.5425], ["S", "4e", 0.4024, 0.1412, 0.6131], ["O", "4e", 0.211, 0.6247, 0.5819], ["O", "4e", 0.2364, 0.5254, 0.103], ["O", "4e", 0.2926, 0.5989, 0.834], ["O", "4e", 0.3182, 0.2215, 0.1864], ["O", "4e", 0.3639, 0.2201, 0.4966], ["F", "4e", 0.1711, 0.5007, 0.3205]], "relaxed_in": "r²SCAN", "starting_structure": "a measured one from the Crystallography Open Database"}, "values": {"mean_charges_e": {"Tb": 2.38, "H": 0.64, "S": 4.12, "O": -1.4, "F": -0.8}, "charges_of_unlike_sites_e": {"O1": -1.25, "O2": -1.43, "O3": -1.44, "O4": -1.43, "O5": -1.43}, "mean_basin_volumes_Å3": {"Tb": 13.4, "H": 1.7, "S": 3.3, "O": 14.3, "F": 13.7}}, "ground_state": {"method": "r²SCAN", "program": "our DFT code", "energy_above_hull_meV_per_atom": 0, "magnetic_order_without_4f_moments": "none"}, "run_times": {"this_property": ["Our DFT code, r²SCAN single point with Bader charges (40 atoms, 105 k-points): 36 s on 16 vCPUs (AMD EPYC)."]}}